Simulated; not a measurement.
{"material": "amorphous SiO₂/largely crystalline HfO₂ with an oxide layer of Bi, at 10.9×10¹⁴ cations/cm²", "family": "thinner and thicker dipole layers between amorphous silica and largely crystalline hafnia", "design": {"dopant": "Bi", "codopant": null, "share": 50, "cations": 12}, "added_cations_1e14_per_cm2": {"Bi": 10.88}, "method": "Learned potentials made this structure. NEP89 quenched the two films, and PET-MAD relaxed them, and then, with every mass set to 25 u, melted the middle of the stack at 5000 K, held it at 3200 K for 4.5 ps, cooled it to 1400 K in 9 ps and then to 100 K, and relaxed it. r²SCAN at 500 eV (PAW, Γ point, dipole correction) then relaxed it for up to 12 steps, towards 0.12 eV/Å. Atoms tagged 0 stayed where the potentials put them, and those tagged 2 moved as one body. The undoped stacks' and crystalline oxides' values were calculated beforehand in the DFT code, with the same PAW files. A threshold shift is the vacuum step of a blank, which is the same stack with a layer of HfO₂, less this stack's. The blank's layer has as many cations as this one. What HSE06 adds to the blank is taken from a blank with eight. No cell was tested for whether bonds still join the silica to the hafnia.", "check_against_measurements": "At this dose the method failed its check. With La, Al and Y, mean shifts from the blank were 0.37 V off, where predicting no shift gives 0.29, though the three came out in the measured order. From the stack with no layer, which wasn't the check's zero, they were 0.20 V off. The measured values were interpolated or scaled from other doses, and the other elements and quantities are unchecked at this one. No measured shift was compared for Bi.", "limits": "There is no silicon channel, gate metal or fixed charge, and the layer was put at the interface by hand. The potentials have no explicit long-range electrostatics. PET-MAD's energies favour large dipoles more than r²SCAN's do, so it probably exaggerates differences between layers. The slab's free faces can set its gap. The melt's height is fixed by an assumed volume for each oxide, which the added thickness mostly repeats.", "note": "This is one small glass. Its step scatters from glass to glass by 0.6 to 1.2 V, depending on the layer, so only the mean of many is a prediction. A state's shares are as the DFT code divides it among the atoms, and another division would give other shares.", "zero_of_the_shifts": "The blank only adds HfO₂ to HfO₂, which should shift nothing, yet its vacuum step lies 0.41 ± 0.05 V from that of the stack with no layer, for an unknown cause. So the zero of these shifts is unsure by about that much, and those from the blank were mostly more negative than the measured ones.", "threshold_shift_of_all_cells_V": {"mean": -0.987, "standard_error": 0.062, "cells": 127, "mean_from_the_stack_with_no_layer": -0.577}, "r2SCAN": {"vacuum_step_hafnia_less_silica_eV": -0.202, "slab_gap_eV": 3.09, "highest_filled_state_shares": {"O": 0.93, "Si": 0.0, "Hf": 0.04, "Bi": 0.03}, "lowest_empty_state_shares": {"O": 0.45, "Si": 0.01, "Hf": 0.01, "Bi": 0.53}, "threshold_shift_V": -0.846, "largest_force_left_eV_per_angstrom": 0.216, "dopants": {"Bi": {"effective_coordination_number": 3.74, "oxygen_bond_angstrom": 2.189, "share_of_its_oxygens_on_Si": 0.31, "share_of_its_oxygens_on_Hf": 0.38}}, "Si_O_Si_bridges": 44, "oxygens_on_one_Si": 8, "O_O_bonds": 0}, "structure_from_the_learned_potentials": {"cell_angstrom": [10.5, 10.5, 31.0], "elements": "O O Si O O Si O O O O Si Si O Si O O Si Si Si O Si O O O Si Si O O O O Si Si O O O O Si O O O O O Si O Si Si O Si O O O O Si O O O O O O O O Si O Si Si Si O O Si O O O O O Hf O O O O O O Hf Hf Hf Hf O Hf Hf O O O O O O O Hf O Hf O O O O O O Hf O Hf Hf O O Hf O Hf O O O O O Hf Hf Hf O O Hf O O O Hf O O O Hf Hf O O Hf O O O O Hf Hf O O O Bi O Bi Bi O O O Bi O Bi Bi Bi O O Bi O O Bi O O O O Bi Bi Bi O O O O", "tags": "100111001101111001110010100101000110100000010100001100010110011111110101211221212111122111112222212112211222112221221111111122221112212212112222111111111111111111111111111111", "positions_angstrom": [[0.275, 3.429, 11.23], [4.109, 6.675, 7.292], [1.584, 4.051, 7.815], [0.161, 9.194, 18.19], [7.0, 5.869, 11.04], [1.62, 4.228, 10.936], [2.352, 7.379, 5.539], [8.678, 5.124, 7.432], [4.154, 1.646, 10.192], [8.73, 3.451, 9.515], [1.629, 8.667, 6.259], [8.266, 5.621, 11.99], [9.204, 1.45, 11.199], [1.217, 9.127, 9.345], [6.27, 8.545, 11.725], [1.655, 8.47, 7.886], [7.398, 9.168, 8.348], [0.468, 8.159, 14.514], [7.272, 9.784, 11.342], [2.735, 3.334, 11.641], [3.836, 0.393, 6.117], [2.869, 3.189, 7.347], [0.479, 7.609, 12.977], [0.127, 3.354, 7.651], [0.541, 6.91, 11.534], [7.943, 5.652, 6.068], [7.91, 9.407, 5.248], [10.343, 9.951, 9.75], [6.96, 10.434, 7.428], [1.135, 7.859, 10.37], [5.672, 6.67, 7.712], [6.789, 10.482, 5.807], [5.194, 10.15, 5.567], [2.313, 10.298, 9.611], [4.645, 6.857, 10.56], [5.534, 3.272, 6.473], [9.982, 10.499, 11.265], [0.074, 8.82, 5.771], [6.182, 8.06, 8.408], [6.534, 6.389, 6.38], [7.602, 4.289, 5.196], [2.514, 9.981, 5.865], [3.943, 3.288, 6.118], [4.694, 9.568, 9.92], [9.007, 8.393, 5.974], [4.731, 8.414, 11.094], [3.984, 0.674, 7.722], [2.973, 6.073, 6.286], [8.116, 2.613, 7.099], [3.692, 1.853, 5.363], [6.602, 7.726, 20.133], [1.84, 4.401, 9.372], [9.042, 3.619, 7.947], [3.614, 4.779, 5.464], [7.008, 1.477, 5.163], [5.026, 4.142, 10.736], [8.846, 6.849, 5.421], [1.58, 5.665, 11.673], [8.062, 6.237, 13.461], [8.65, 8.45, 7.572], [5.913, 5.393, 8.68], [3.822, 0.312, 9.312], [6.581, 0.62, 11.847], [9.251, 3.043, 10.976], [4.24, 2.845, 11.292], [5.624, 5.561, 10.277], [9.57, 6.274, 11.23], [8.424, 3.959, 12.058], [7.038, 2.917, 5.933], [7.624, 9.776, 9.782], [1.665, 5.462, 7.037], [3.59, 8.698, 12.198], [0.532, 5.971, 25.831], [6.344, 7.284, 15.817], [2.74, 4.177, 21.698], [8.172, 7.712, 23.822], [5.452, 0.717, 24.017], [5.447, 9.246, 18.326], [8.216, 2.461, 25.776], [5.425, 6.317, 18.257], [0.526, 2.471, 25.836], [5.318, 9.5, 20.46], [2.704, 7.713, 21.71], [0.077, 5.947, 20.471], [5.309, 5.955, 20.402], [0.525, 9.474, 25.837], [6.924, 4.212, 25.404], [7.956, 7.711, 21.719], [9.328, 9.465, 22.119], [0.052, 2.595, 18.349], [9.261, 0.675, 20.14], [6.772, 5.975, 21.895], [8.172, 4.21, 23.818], [8.216, 9.457, 25.782], [5.451, 4.217, 24.014], [1.674, 7.722, 25.408], [0.202, 0.719, 24.02], [2.685, 0.711, 21.671], [2.922, 7.728, 23.821], [4.037, 0.731, 20.145], [9.307, 2.435, 22.135], [8.172, 0.709, 23.824], [5.451, 7.72, 24.016], [8.355, 2.51, 16.13], [5.37, 2.443, 20.326], [0.199, 7.722, 24.021], [4.336, 2.468, 24.303], [6.922, 7.712, 25.407], [5.85, 2.481, 18.168], [7.499, 10.134, 16.691], [1.672, 0.722, 25.411], [8.221, 5.956, 25.777], [9.587, 2.466, 24.305], [6.792, 2.481, 21.837], [5.775, 2.465, 25.831], [2.968, 9.473, 25.781], [4.093, 2.483, 22.1], [1.547, 5.966, 21.866], [7.9, 4.241, 21.715], [0.086, 9.475, 20.418], [0.092, 2.379, 20.494], [1.541, 9.423, 21.883], [5.296, 0.277, 14.663], [7.902, 0.697, 21.676], [2.923, 4.22, 23.818], [2.973, 5.972, 25.772], [2.97, 2.475, 25.78], [9.589, 5.966, 24.305], [0.141, 1.015, 15.431], [6.585, 4.254, 20.062], [4.073, 5.926, 22.14], [9.585, 9.469, 24.308], [6.921, 0.712, 25.408], [6.79, 9.444, 21.933], [5.779, 5.966, 25.828], [4.34, 5.969, 24.299], [9.317, 5.962, 22.176], [0.201, 4.217, 24.02], [9.293, 4.265, 20.229], [4.06, 9.496, 22.151], [1.677, 4.219, 25.406], [4.335, 9.469, 24.306], [5.774, 9.465, 25.834], [2.922, 0.726, 23.824], [6.535, 0.679, 20.133], [2.126, 5.383, 14.774], [0.885, 6.92, 15.511], [5.64, 5.325, 16.448], [2.642, 10.342, 13.205], [1.724, 9.18, 14.653], [1.261, 0.697, 20.158], [4.735, 2.437, 12.761], [6.42, 1.636, 13.654], [1.561, 2.448, 21.954], [5.576, 0.473, 17.018], [7.078, 7.85, 17.964], [1.657, 7.688, 17.861], [9.502, 8.632, 14.995], [8.782, 9.566, 11.975], [9.875, 2.781, 14.752], [0.857, 3.997, 15.764], [7.65, 5.213, 17.227], [1.672, 3.942, 17.958], [0.635, 5.851, 18.316], [1.371, 7.726, 20.037], [9.337, 7.656, 20.218], [1.313, 4.13, 20.163], [9.564, 0.5, 17.217], [7.949, 3.423, 18.193], [7.534, 8.171, 14.274], [3.225, 5.54, 16.464], [4.069, 7.711, 20.259], [0.771, 0.048, 12.196], [4.046, 4.226, 20.122]]}, "structure_after_r2SCAN": {"cell_angstrom": [10.5, 10.5, 31.0], "elements": "O O Si O O Si O O O O Si Si O Si O O Si Si Si O Si O O O Si Si O O O O Si Si O O O O Si O O O O O Si O Si Si O Si O O O O Si O O O O O O O O Si O Si Si Si O O Si O O O O O Hf O O O O O O Hf Hf Hf Hf O Hf Hf O O O O O O O Hf O Hf O O O O O O Hf O Hf Hf O O Hf O Hf O O O O O Hf Hf Hf O O Hf O O O Hf O O O Hf Hf O O Hf O O O O Hf Hf O O O Bi O Bi Bi O O O Bi O Bi Bi Bi O O Bi O O Bi O O O O Bi Bi Bi O O O O", "tags": "100111001101111001110010100101000110100000010100001100010110011111110101211221212111122111112222212112211222112221221111111122221112212212112222111111111111111111111111111111", "positions_angstrom": [[0.399, 3.334, 11.171], [4.109, 6.675, 7.292], [1.584, 4.051, 7.815], [1.038, 8.323, 17.954], [7.179, 5.822, 10.976], [1.74, 4.139, 10.908], [2.352, 7.379, 5.539], [8.678, 5.124, 7.432], [4.307, 1.63, 10.154], [8.78, 3.39, 9.51], [1.629, 8.667, 6.259], [8.456, 5.564, 11.93], [9.349, 1.388, 11.193], [1.335, 9.074, 9.382], [6.362, 8.574, 11.755], [1.655, 8.47, 7.886], [7.398, 9.168, 8.348], [0.936, 7.614, 14.466], [7.378, 9.775, 11.349], [2.858, 3.232, 11.591], [3.836, 0.393, 6.117], [2.869, 3.189, 7.347], [0.61, 7.535, 12.878], [0.127, 3.354, 7.651], [0.708, 6.795, 11.464], [7.943, 5.652, 6.068], [7.91, 9.407, 5.248], [10.466, 9.848, 9.843], [6.96, 10.434, 7.428], [1.335, 7.749, 10.326], [5.672, 6.67, 7.712], [6.789, 10.482, 5.807], [5.194, 10.15, 5.567], [2.405, 10.269, 9.628], [4.792, 6.829, 10.609], [5.534, 3.272, 6.473], [10.112, 10.438, 11.334], [0.074, 8.82, 5.771], [6.182, 8.06, 8.408], [6.534, 6.389, 6.38], [7.602, 4.289, 5.196], [2.514, 9.981, 5.865], [3.943, 3.288, 6.118], [4.797, 9.549, 9.912], [9.007, 8.393, 5.974], [4.838, 8.404, 11.115], [3.984, 0.674, 7.722], [2.973, 6.073, 6.286], [8.116, 2.613, 7.099], [3.692, 1.853, 5.363], [7.524, 6.783, 19.898], [1.904, 4.4, 9.352], [9.042, 3.619, 7.947], [3.614, 4.779, 5.464], [7.008, 1.477, 5.163], [5.179, 4.111, 10.816], [8.846, 6.849, 5.421], [1.74, 5.553, 11.688], [8.343, 6.183, 13.384], [8.65, 8.45, 7.572], [5.913, 5.393, 8.68], [3.912, 0.285, 9.322], [6.764, 0.675, 11.792], [9.361, 2.976, 10.952], [4.39, 2.778, 11.306], [5.753, 5.535, 10.302], [9.758, 6.155, 11.097], [8.567, 3.894, 12.036], [7.038, 2.917, 5.933], [7.712, 9.733, 9.78], [1.665, 5.462, 7.037], [3.667, 8.664, 12.161], [1.462, 5.003, 25.555], [6.951, 6.826, 15.707], [3.655, 3.225, 21.411], [9.102, 6.744, 23.547], [6.382, -0.251, 23.742], [6.318, 8.361, 18.194], [9.147, 1.493, 25.501], [6.388, 5.418, 17.978], [1.457, 1.503, 25.56], [6.24, 8.553, 20.272], [3.617, 6.746, 21.44], [0.986, 4.985, 20.182], [6.232, 5.005, 20.141], [1.455, 8.506, 25.562], [7.854, 3.244, 25.128], [8.894, 6.753, 21.457], [10.252, 8.513, 21.832], [0.9, 1.599, 17.998], [10.173, -0.275, 19.837], [7.699, 4.998, 21.607], [9.102, 3.242, 23.543], [9.147, 8.49, 25.507], [6.382, 3.249, 23.738], [2.604, 6.754, 25.133], [1.132, -0.249, 23.744], [3.586, -0.244, 21.4], [3.852, 6.76, 23.546], [4.962, -0.213, 19.893], [10.239, 1.47, 21.838], [9.102, -0.259, 23.548], [6.382, 6.752, 23.74], [9.227, 1.448, 15.815], [6.288, 1.489, 20.137], [1.13, 6.754, 23.746], [5.266, 1.5, 24.028], [7.853, 6.745, 25.131], [6.72, 1.499, 17.896], [8.049, 9.356, 16.401], [2.602, -0.246, 25.136], [9.152, 4.988, 25.502], [10.518, 1.498, 24.03], [7.714, 1.551, 21.607], [6.706, 1.497, 25.555], [3.898, 8.505, 25.506], [5.01, 1.521, 21.834], [2.464, 4.986, 21.568], [8.848, 3.28, 21.433], [0.999, 8.537, 20.125], [1.003, 1.428, 20.183], [2.457, 8.463, 21.585], [5.872, 0.118, 14.646], [8.843, -0.255, 21.415], [3.853, 3.252, 23.542], [3.903, 5.004, 25.497], [3.9, 1.507, 25.504], [10.52, 4.998, 24.029], [1.183, 0.436, 15.132], [7.531, 3.283, 19.745], [4.996, 4.958, 21.863], [10.516, 8.501, 24.033], [7.851, -0.256, 25.133], [7.725, 8.487, 21.706], [6.709, 4.998, 25.552], [5.27, 5.001, 24.024], [10.244, 4.993, 21.889], [1.132, 3.249, 23.744], [10.225, 3.298, 19.93], [4.955, 8.539, 21.893], [2.607, 3.252, 25.131], [5.265, 8.501, 24.031], [6.704, 8.497, 25.559], [3.853, -0.242, 23.549], [7.454, -0.256, 19.918], [2.71, 4.771, 14.448], [1.304, 6.196, 15.173], [6.33, 4.8, 15.994], [2.729, 10.158, 13.443], [2.265, 8.52, 14.658], [2.188, -0.245, 19.868], [4.842, 2.334, 12.788], [6.662, 1.664, 13.61], [2.47, 1.511, 21.65], [6.134, -0.335, 16.899], [7.923, 7.084, 17.749], [2.47, 6.781, 17.575], [10.096, 8.233, 15.145], [8.879, 9.539, 12.004], [10.603, 2.045, 14.397], [1.53, 3.293, 15.395], [8.293, 4.14, 16.465], [2.446, 3.042, 17.573], [1.428, 4.923, 18.014], [2.291, 6.754, 19.742], [10.256, 6.694, 19.941], [2.255, 3.166, 19.799], [10.454, -0.357, 16.834], [8.68, 2.593, 17.783], [8.016, 8.145, 14.383], [3.809, 4.897, 16.155], [4.997, 6.743, 20.017], [0.859, 0.031, 12.332], [4.995, 3.268, 19.867]]}, "run_times": ["melt and quench of 2 cells with the learned potential PET-MAD, 64 runs (174 atoms): 2,103 to 5,799 s each on 4 vCPUs (AMD EPYC, Intel Xeon).", "r²SCAN relaxation, 127 runs (174 atoms): 125 to 728 s each on 16 vCPUs (AMD EPYC, Intel Xeon).", "HSE06 single point, 4 runs (174 atoms): 515 to 901 s each on 16 vCPUs (AMD EPYC)."]}